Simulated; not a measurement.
{"material": "amorphous Ti₈₁Hf₁₁Bi₈ oxide", "nominal_atomic_percent": {"Bi": 2.7, "Hf": 3.72, "O": 66.22, "Ti": 27.36}, "how_its_cells_were_made": "The learned potential PET-MAD-S 1.6 cooled 6 melts of about 99 atoms (starting temperature 3000 to 3300 K) at 67 to 73 K/ps, with its pressure corrected to DFT's, to 45% of their starting temperature, and then to 300 K in a few ps. VASP, in r²SCAN+rVV10 without spin, then relaxed each glass's atoms and volume at 0 K. Springs kept the hot anions from pairing. So fast a quench leaves more disorder than a real glass has, and the composition may really crystallise or unmix.", "cell": "Number 4 of 6. One cell's values scatter about the glass's.", "atoms_in_the_cell": {"Bi": 2, "Hf": 4, "O": 65, "Ti": 27}, "structure": {"method": "A learned potential's quench, last relaxed in r²SCAN+rVV10 by our DFT code.", "cubic_cell_side_angstrom": 10.331, "positions_angstrom": {"Bi": [[5.62, 8.34, 8.71], [3.19, 7.07, 1.79]], "Hf": [[3.74, 7.72, 5.17], [1.3, 9.6, 3.22], [4.27, 0.88, 4.71], [2.07, 10.13, 6.9]], "O": [[8.64, 5.5, 6.97], [6.59, 6.07, 1.38], [1.05, 6.11, 8.08], [2.01, 9.02, 1.36], [1.31, 1.66, 7.89], [8.14, 2.5, 4.36], [0.56, 2.34, 4.52], [5.9, 1.39, 6.14], [5.63, 6.76, 5.09], [1.42, 1.06, 2.23], [7.5, 8.15, 2.33], [4.74, 2.9, 1.36], [6.1, 0.67, 0.73], [0.11, 10.2, 6.24], [4.78, 9.46, 5.33], [0.26, 1.91, 10.31], [6.03, 6.1, 7.62], [9.02, 0.16, 8.62], [9.85, 7.88, 0.26], [9.89, 4.63, 4.37], [5.09, 7.97, 2.81], [9.14, 2.17, 6.79], [3.2, 5.72, 4.99], [4.85, 5.29, 2.81], [1.32, 9.47, 8.89], [9.8, 8.02, 7.73], [3.78, 10.04, 8.28], [5.03, 3.96, 5.95], [9.92, 3.31, 2.08], [9.67, 0.34, 3.41], [10.04, 8.29, 3.3], [0.43, 6.74, 5.46], [3.02, 1.0, 0.09], [2.6, 7.48, 9.57], [8.34, 5.88, 9.71], [6.34, 0.09, 8.5], [6.99, 3.61, 7.25], [3.36, 1.52, 6.5], [6.31, 4.31, 9.56], [2.1, 3.69, 9.3], [2.47, 7.98, 3.67], [2.62, 8.24, 6.66], [7.32, 8.24, 7.11], [5.5, 2.52, 3.96], [8.87, 5.89, 2.39], [7.95, 7.4, 4.57], [1.39, 3.97, 6.5], [2.31, 0.06, 4.77], [1.08, 5.65, 0.22], [7.17, 3.31, 1.92], [3.5, 4.97, 7.73], [7.99, 2.37, 9.4], [8.17, 10.02, 5.37], [8.68, 0.4, 1.03], [6.75, 0.06, 3.04], [4.48, 2.68, 8.44], [2.01, 3.46, 1.59], [4.52, 8.82, 0.41], [2.93, 3.15, 3.88], [1.38, 5.59, 2.95], [7.1, 4.86, 4.29], [4.15, 0.73, 2.66], [4.1, 5.41, 0.08], [9.86, 3.85, 8.86], [7.08, 8.52, 10.33]], "Ti": [[8.3, 7.06, 0.75], [7.23, 6.68, 6.19], [8.09, 4.4, 8.67], [5.54, 4.62, 0.92], [1.19, 3.72, 3.39], [8.91, 9.41, 7.11], [0.76, 3.89, 0.21], [9.56, 1.39, 5.15], [8.39, 4.19, 3.2], [10.01, 1.46, 1.63], [0.62, 7.71, 9.13], [7.6, 0.71, 9.87], [4.95, 1.1, 7.75], [6.09, 1.87, 2.28], [6.04, 9.22, 1.6], [2.61, 5.62, 9.23], [3.12, 1.9, 1.61], [2.81, 9.56, 10.07], [9.87, 1.91, 8.43], [4.18, 4.46, 4.35], [8.31, 9.32, 3.71], [6.68, 2.96, 5.52], [6.47, 6.68, 3.31], [5.3, 4.44, 7.85], [10.3, 6.45, 3.7], [2.53, 3.06, 7.53], [0.19, 5.42, 6.61]]}}, "density": {"method": "The volume that VASP's r²SCAN+rVV10 gave after the learned potential's quench.", "known_error": "It was 4% from the measured density (root mean square) in 45 oxide glasses and dense films.", "g_per_cm3": 5.22}, "thermal_conductivity": {"method": "Calculated by the harmonic theory of Allen and Feldman, in r²SCAN+rVV10 without spin, by our plane-wave PAW DFT code. That relaxed the cell's atoms again at its volume, to 0.003 eV/Å, and found its force constants by perturbation theory, at 500 eV and Γ. They were interpolated to 4×4×4 wavevectors, with the long-ranged forces of the Born charges. A mode's diffusivity sums its couplings to the others by the heat flux, and we gave that sum's delta function a Gaussian's standard deviation of 1.2 meV, which is four spacings of the lower half of the modes. The modes have Bose–Einstein statistics, and the structure is frozen at every temperature. Anharmonicity, the long free paths of sound waves, any electrons' heat and a film's interfaces are left out.", "known_error": "It usually reads low, and it failed its check on films. For about 55 bulk oxide glasses at room temperature, it gave a median 0.8 of the measured value, and 0.65 to 1.1 for eight in ten. About a quarter of those were measured as diffusivities, which we multiplied by our own heat capacities. For 19 oxide and nitride films the median was 0.8 too, but that range was 0.5 to 1.6, and it predicted the changes between one laboratory's films no better than assuming none. In–Zn and In–Ga–Zn oxides read 0.45 to 0.75, and no oxide of Hf or Zr could be checked. Other temperatures are nearly unchecked, and the cold values can be much lower still, as Si₃N₄'s was at 100 K.", "at_300_k_w_per_m_k": 1.07, "along_x_y_and_z_at_300_k_w_per_m_k": [1.11, 1.05, 1.06], "by_temperature_w_per_m_k": {"100 K": 0.467, "150 K": 0.698, "200 K": 0.866, "250 K": 0.987, "300 K": 1.07, "400 K": 1.18, "500 K": 1.24, "600 K": 1.28}}, "dielectric_response": {"method": "Perturbation theory in r²SCAN+rVV10 by our DFT code, on a shifted 2×2×2 mesh, with the ions' part from the harmonic modes at Γ. One soft mode can dominate that part in a cell.", "known_error": "These weren't themselves checked against measurements. In 356 oxide cells both constants were a median 2% above those of a method in VASP, whose static constant erred by about 25% against measured oxides. That one was 1.6 to 1.8 times too high for five of nine films with much La or Zr, and only 0.4 to 0.6 of the four highest measured constants, those of Nb₂O₅, SrTa₂O₆, LaLuO₃ and a bismuth borate.", "electronic_dielectric_constant": 5.73, "static_dielectric_constant": 34.7, "mean_born_charges_e": {"Bi": 4.77, "Hf": 5.22, "O": -2.7, "Ti": 5.36}}, "run_times": ["r²SCAN+rVV10 relaxation, perturbation theory with a field and Allen–Feldman sums in our DFT code (98 atoms): 522 s on 16 vCPUs (AMD EPYC)."]}